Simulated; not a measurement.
{"formula": "ZrPd5Si", "space_group": "P4/mmm", "property": "band gap", "method": {"name": "HSE06, without phonons or spin–orbit coupling", "program": "dft", "known_error": "In our tests HSE06 closed several narrow gaps, of up to 0.3 eV, and an optical one of 0.75 eV. A zero can also be false where the real crystal has a lower symmetry."}, "values": {"band_gap_eV": 0.0}, "structure": {"cell": {"a": 3.991, "c": 6.885}, "sites": [["Zr", "1a", 0, 0, 0], ["Pd", "1c", 0.5, 0.5, 0], ["Pd", "4i", 0, 0.5, 0.2916], ["Si", "1d", 0.5, 0.5, 0.5]], "relaxed_in": "r²SCAN", "starting_structure": "a calculated one from the Alexandria database"}, "ground_state": {"method": "r²SCAN", "program": "dft", "energy_above_hull_meV_per_atom": 0, "band_gap_eV": 0.0, "magnetic_order": "none"}, "run_times": {"this_property": ["HSE06 single point with band energies (7 atoms, 128 k-points, bands at 3 k-points): 61 s on 16 vCPUs (AMD EPYC)."]}}